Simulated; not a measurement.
{"formula": "C10H8ClMnN3O2", "space_group": "P-1", "property": "surface energy and band edges", "of": {"face": "(1 1 -1)", "terminations": ["O, with H at 0.23 Å beneath it as cut", "O, with H at 0.23 Å beneath it as cut"]}, "method": {"name": "r²SCAN+rVV10 on a slab", "program": "dft"}, "notes": ["The cut parts a slightly buckled plane of atoms, and a face that ends in the whole plane can have very different values.", "The cut breaks 3.3 Mn–O (2.22 to 2.27 Å) bonds per nm², for the two new faces together.", "The slab's two sides end in the same planes, but their atoms may lie differently, so its energy and stress are their means, and any pair of numbers has one for each.", "The slab is bare and stoichiometric. A learned potential (PET-OMat) chose its cut and starting positions, from which r²SCAN+rVV10 relaxed it.", "The remaining notes are on the crystal's structure and ground state.", "Without a U, the gap in r²SCAN+rVV10 of a compound with moments on an open d shell can be several times too narrow.", "r²SCAN+rVV10 can choose the wrong magnetic order, or give one to a crystal that really has none."], "caution": "Some of these results are doubtful; see the notes after them.", "values": {"mean_surface_energy_J_per_m2": null, "ionisation_energy_eV": null, "electron_affinity_eV": null}, "structure": {"cell": {"a": 7.767, "b": 8.437, "c": 9.013, "alpha": 91.5, "beta": 103.46, "gamma": 109.88}, "sites": [["Mn", "2i", 0.057, 0.1976, 0.118], ["C", "2i", 0.0596, 0.2264, 0.4605], ["C", "2i", 0.092, 0.7184, 0.6183], ["C", "2i", 0.1057, 0.2237, 0.6188], ["C", "2i", 0.22, 0.6639, 0.5637], ["C", "2i", 0.2297, 0.4774, 0.0249], ["C", "2i", 0.2566, 0.175, 0.6858], ["C", "2i", 0.2995, 0.1327, 0.4363], ["C", "2i", 0.3306, 0.6287, 0.6929], ["C", "2i", 0.3388, 0.6431, 0.9725], ["C", "2i", 0.357, 0.1303, 0.5935], ["O", "2i", 0.0826, 0.371, 0.9368], ["O", "2i", 0.297, 0.4525, 0.1599], ["N", "2i", 0.1231, 0.7163, 0.7708], ["N", "2i", 0.1541, 0.1791, 0.3701], ["N", "2i", 0.2686, 0.6623, 0.8139], ["H", "2i", 0.0276, 0.2614, 0.6892], ["H", "2i", 0.23, 0.6494, 0.447], ["H", "2i", 0.2928, 0.1694, 0.8086], ["H", "2i", 0.3369, 0.7484, 0.0446], ["H", "2i", 0.37, 0.096, 0.3583], ["H", "2i", 0.4476, 0.5836, 0.7098], ["H", "2i", 0.4767, 0.0929, 0.6423], ["H", "2i", 0.4859, 0.6533, 0.9893], ["Cl", "2i", 0.2379, 0.0241, 0.055]], "relaxed_in": "r²SCAN+rVV10", "starting_structure": "a measured one from the Crystallography Open Database", "slab": {"atoms": 150, "thickness_A": 13.4, "surface_cell": {"a": 10.44, "b": 12.18, "gamma": 108.6}}}, "ground_state": {"method": "r²SCAN+rVV10", "program": "dft", "energy_above_hull_meV_per_atom": 226, "magnetic_order": "antiferromagnetic"}, "notes_on_the_results": {"notes": ["More than 3.5 Å below the face, neighbouring atoms move 0.9 Å against each other as the slab relaxes, so it may no longer be a piece of this crystal. So its figures are unreliable, and none is given as a value.", "The remaining notes are on the crystal's structure and ground state.", "Its volume ends 6% smaller than in the measured structure from which it began. The calculation leaves out thermal and zero-point expansion."], "on_the_method": {"known_error": "None applies, since it gives no value."}}, "run_times": {"this_property": ["The learned potential PET-OMat, first guess at the structure, which DFT may not use (50 atoms): 25 s on 4 vCPUs (AMD EPYC).", "The learned potential PET-OMat, screening and relaxations of candidate slabs, 5 runs: from 8 s (at most 96 atoms) to 36 min (at most 200 atoms, 14 faces) on 16 vCPUs (AMD EPYC), summing to 52 min.", "r²SCAN+rVV10 relaxation in a fixed cell, 6 runs (spin-polarised, cell with vacuum): from 2.4 min (150 atoms, 4 k-points, 9 steps) to 9.8 min (300 atoms, 2 k-points, 13 steps) on 16 vCPUs (AMD EPYC), summing to 39 min.", "r²SCAN+rVV10 single point, 10 runs (spin-polarised): from 22 s (50 atoms, 24 k-points) to 4.2 min (300 atoms, 3 k-points, cell with vacuum) on 16 vCPUs (AMD EPYC), summing to 14 min.", "r²SCAN+rVV10 single point with band energies, 3 runs (spin-polarised): from 23 s (50 atoms, 18 k-points, bands at 1 k-point) to 8.4 min (300 atoms, 3 k-points, bands at 10 k-points, cell with vacuum) on 16 vCPUs (AMD EPYC), summing to 12 min.", "HSE06 single point with band energies (50 atoms, 18 k-points, bands at 3 k-points, spin-polarised): 77 s on 32 vCPUs (AMD EPYC).", "HSE06 single point (100 atoms, 4 k-points, spin-polarised, cell with vacuum): 3.4 min on 16 vCPUs (AMD EPYC).", "Together these used 33 vCPU-hours.", "These runs were for 4 cuts of its faces together."]}}